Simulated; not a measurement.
{"formula": "VMn3Co4", "space_group": "I4/mmm", "property": "plasma frequency and Fermi velocity", "method": {"name": "r²SCAN", "program": "The DFT code and BoltzTraP2 26.3.1", "known_error": "In our tests on 28 metals, its plasma frequencies missed the measured ones by 13% in the median and were mostly too high, most of all in the magnets Fe and FeSn, at 1.7 and 2.6 times the measured."}, "notes": ["BoltzTraP2 interpolated the bands from 187 irreducible k-points. The sums over the Fermi surface are at 300 K, without spin–orbit coupling. The plasma frequency is Drude's, unscreened. All electrons are taken to have one mean free path λ, which isn't calculated. Correlations that make electrons heavier are left out.", "These are the figures of the magnetic order that is given, and can change much with that order.", "The remaining notes are on the crystal's structure and ground state.", "r²SCAN can give a metal moments that are too large, or that the real one lacks, and can choose the wrong order.", "r²SCAN's large moments on Mn made several metals' volumes over 5% too large in our tests."], "caution": "The crystal's structure or ground state is in some doubt; see the notes after the results.", "structure": {"cell": {"a": 4.054, "c": 11.516}, "sites": [["V", "2a", 0, 0, 0], ["Mn", "2b", 0, 0, 0.5], ["Mn", "4e", 0, 0, 0.2514], ["Co", "8g", 0, 0.5, 0.1221]], "relaxed_in": "r²SCAN", "starting_structure": "a calculated one from the Alexandria database"}, "values": {"plasma_frequency_eV": 2.36, "rms_fermi_velocity_1e5_m_per_s": 3.53, "resistivity_times_mean_free_path_1e-16_ohm_m2": 34.6, "lowest_plasma_frequency_eV": 2.02, "highest_plasma_frequency_eV": 2.51, "resistivity_times_mean_free_path_along_best_axis_1e-16_ohm_m2": 30.7, "resistivity_times_mean_free_path_along_worst_axis_1e-16_ohm_m2": 46.3, "spin_polarisation_of_current_percent": 74}, "ground_state": {"method": "r²SCAN", "program": "dft", "energy_above_hull_meV_per_atom": 0, "magnetic_order": "ferrimagnetic"}, "notes_on_the_results": {"notes": ["The plasma frequency is 2.51 eV in the ab plane and 2.02 along c, with a root mean square of 2.36.", "The resistivity times λ is 30.7 × 10⁻¹⁶ Ω m² in the ab plane and 46.3 along c, with a harmonic mean of 34.6.", "The mean plasma frequency is 2.20 eV for the majority spin and 0.84 eV for the minority spin, which add in squares. In these sums the two spins have 0.16 and 0.04 states per eV and atom, with root-mean-square velocities of 3.68 and 2.81 × 10⁵ m/s. With one relaxation time, the current's spin polarisation is 74%, in favour of the majority spin.", "The remaining notes are on the crystal's structure and ground state.", "The crystal's relaxation moved far from the starting structure."]}, "run_times": {"this_property": ["r²SCAN single point with band energies, 3 runs (8 atoms, 864 k-points, spin-polarised): from 13 s (bands at 87 k-points) to 23 s (bands at 320 k-points) on 16 vCPUs (AMD EPYC), summing to 53 s.", "BoltzTraP2, band interpolation and Boltzmann transport, 2 runs (8 atoms, 12 bands): 3 s (87 irreducible k-points) and 4 s (187 irreducible k-points) on 4 vCPUs (Intel Xeon).", "Together these used 15 vCPU-minutes."]}}